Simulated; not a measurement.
{"material": "amorphous SiO₂/largely crystalline HfO₂ with an oxide layer of 50% Sm and 50% Ti", "family": "dipole layers between amorphous silica and largely crystalline hafnia", "design": {"dopant": "Ti", "codopant": "Sm", "share": 50}, "added_cations_1e14_per_cm2": {"Sm": 3.63, "Ti": 3.63}, "method": "Learned potentials made this structure. NEP89 quenched the two films, and PET-MAD relaxed them, and then, with every mass set to 25 u, melted the middle of the stack at 5000 K, held it at 3200 K for 4.5 ps, cooled it to 1400 K in 9 ps and then to 100 K, and relaxed it. r²SCAN in our DFT code at 500 eV (PAW, Γ point, dipole correction) then relaxed it for up to 12 steps, towards 0.12 eV/Å. Atoms tagged 0 stayed where the potentials put them, and those tagged 2 moved as one body. The undoped stacks' and crystalline oxides' values were calculated beforehand in our DFT code, with the same PAW files. A threshold shift is the vacuum step of a blank, which is the same stack with a layer of HfO₂, less this stack's. The learned potential is poor for open 4f shells, so it melted Y in place of Sm, and only the DFT relaxation tells the two apart. There Sm is trivalent, with its 4f electrons held in the core, so their levels are left out of the gap.", "check_against_measurements": "This method missed its check: for six elements, differences between mean shifts were 0.32 V off, where 0.25 was allowed and predicting no change gives 0.44. That supports a large change's direction, and not its size. The other quantities are unchecked. No measured shift was compared for Sm. Measured with Ti alone, in other stacks: about +0.25 V for 1 nm of its oxide (Maeng et al., Applied Physics Letters 96, 082905, 2010).", "limits": "There is no silicon channel, gate metal or fixed charge, and the layer was put at the interface by hand. The potentials have no explicit long-range electrostatics. PET-MAD's energies favour large dipoles more than r²SCAN's do, so it probably exaggerates differences between layers. The slab's free faces can set its gap. The melt's height is fixed by an assumed volume for each oxide, which the added thickness mostly repeats.", "note": "This is one small glass. Its step scatters from glass to glass by 0.6 to 1.2 V, depending on the layer, so only the mean of many is a prediction. A state's shares are as our DFT code divides it among the atoms, and another division would give other shares.", "caution": "Some of these results are doubtful; see the notes after them.", "zero_of_the_shifts": "The blank only adds HfO₂ to HfO₂, which should shift nothing, yet its vacuum step lies 0.26 ± 0.05 V from that of the stack with no layer, for an unknown cause. So the zero of these shifts is unsure by about that much, and those from the blank were mostly more negative than the measured ones. This layer's mean shift is negative from the blank and positive from the stack with no layer, so the calculation doesn't show which way it moves a threshold.", "threshold_shift_of_all_cells_V": {"mean": -0.202, "standard_error": 0.065, "cells": 126, "mean_from_the_stack_with_no_layer": 0.062}, "r2SCAN": {"vacuum_step_hafnia_less_silica_eV": -1.365, "slab_gap_eV": 3.163, "highest_filled_state_shares": {"Si": 0.03, "O": 0.95, "Hf": 0.01, "Ti": 0.01, "Sm": 0.01}, "lowest_empty_state_shares": {"Si": 0.0, "O": 0.23, "Hf": 0.04, "Ti": 0.71, "Sm": 0.01}, "threshold_shift_V": 0.118, "largest_force_left_eV_per_angstrom": 0.213, "dopants": {"Sm": {"effective_coordination_number": 5.11, "oxygen_bond_angstrom": 2.334, "share_of_its_oxygens_on_Si": 0.37, "share_of_its_oxygens_on_Hf": 0.58}, "Ti": {"effective_coordination_number": 4.29, "oxygen_bond_angstrom": 1.86, "share_of_its_oxygens_on_Si": 0.31, "share_of_its_oxygens_on_Hf": 0.62}}, "Si_O_Si_bridges": 42, "oxygens_on_one_Si": 12, "O_O_bonds": 0}, "structure_from_the_learned_potentials": {"cell_angstrom": [10.5, 10.5, 29.0], "elements": "Si O O O O O O Si O Si O O Si O Si Si O O O O O O O Si O Si Si Si O Si O O Si O Si O O O Si Si O O O O O O Si Si O O O O O O Si Si O O O O O Si Si O O O O Si O Si O Si Hf O O Hf O O Hf Hf Hf O O Hf O O Hf O O O O O O Hf Hf O O Hf O O O O O O O O Hf O O Hf O O Hf Hf O O Hf O O O O O O Hf O Hf O O O Hf O O O Hf Hf Hf Hf O O O O O Hf Hf O Ti O Ti Ti O Sm Sm Sm Sm O O O O O O O O O Ti O O", "tags": "1110101010101110100110010101011000111110100101100001110011010011010000012111122211122211212122121112111211122212212212112221211112122121212122221111111111111111111111", "positions_angstrom": [[7.531, 7.543, 13.137], [4.346, 9.749, 9.834], [5.673, 7.999, 15.634], [4.388, 4.452, 6.096], [2.468, 8.989, 11.824], [7.135, 4.186, 6.029], [1.974, 3.76, 12.198], [8.097, 5.47, 6.405], [1.631, 5.377, 17.642], [2.338, 1.19, 5.84], [6.049, 1.27, 9.828], [5.652, 2.505, 7.473], [5.115, 8.335, 9.529], [7.454, 6.278, 10.042], [9.52, 0.894, 12.509], [0.326, 8.301, 8.465], [7.696, 6.064, 13.791], [5.387, 7.601, 8.074], [7.51, 8.94, 7.007], [8.312, 7.816, 11.768], [5.203, 10.147, 13.923], [2.685, 3.723, 7.808], [7.8, 0.941, 7.598], [0.91, 2.902, 11.333], [9.202, 10.196, 5.452], [8.518, 3.273, 11.31], [0.176, 9.542, 5.783], [5.115, 8.556, 14.22], [9.549, 5.746, 5.704], [4.524, 0.792, 10.238], [9.624, 4.236, 14.489], [5.148, 8.707, 5.812], [6.307, 1.23, 8.245], [0.181, 9.492, 7.397], [2.469, 7.864, 10.709], [5.178, 2.376, 13.878], [9.372, 8.176, 9.33], [3.529, 8.191, 14.233], [7.382, 5.005, 9.102], [5.132, 10.328, 6.068], [10.082, 3.935, 11.394], [1.743, 5.409, 5.868], [5.978, 4.854, 8.31], [5.937, 7.844, 13.015], [0.517, 6.892, 7.675], [3.507, 1.756, 9.44], [4.463, 0.973, 13.42], [0.481, 6.482, 6.101], [0.49, 7.967, 5.315], [2.345, 2.781, 5.383], [3.814, 0.568, 5.523], [3.985, 7.375, 10.237], [1.594, 8.433, 9.431], [0.558, 1.609, 12.269], [2.765, 4.144, 6.238], [6.256, 7.944, 6.743], [7.764, 3.684, 9.952], [7.744, 3.8, 12.606], [8.501, 5.274, 7.98], [4.311, 1.027, 11.818], [6.557, 0.323, 5.405], [7.849, 10.387, 6.336], [8.031, 7.797, 10.192], [7.113, 3.969, 15.218], [1.267, 0.123, 5.211], [1.161, 2.603, 9.745], [5.297, 0.058, 7.694], [2.272, 2.344, 8.554], [1.971, 1.234, 7.424], [5.749, 4.013, 6.919], [7.004, 6.656, 6.124], [8.118, 4.513, 14.025], [10.103, 2.352, 23.354], [2.046, 0.523, 20.198], [3.233, 7.784, 17.152], [6.37, 5.676, 19.633], [7.52, 0.648, 20.124], [3.705, 4.1, 23.78], [2.262, 7.599, 22.259], [4.853, 5.849, 23.347], [8.995, 0.455, 15.707], [7.337, 7.434, 20.161], [2.423, 2.366, 18.201], [10.101, 5.851, 23.362], [6.103, 5.85, 21.762], [6.145, 0.599, 23.728], [8.309, 2.238, 18.993], [2.03, 4.208, 20.119], [8.953, 7.602, 23.789], [4.032, 10.394, 16.986], [8.956, 0.608, 23.789], [4.994, 10.402, 19.259], [8.954, 4.1, 23.784], [4.851, 9.346, 23.352], [6.689, 9.335, 19.71], [0.852, 9.344, 21.777], [4.353, 2.868, 16.269], [2.48, 7.052, 15.406], [6.952, 9.567, 17.728], [0.896, 4.102, 23.727], [5.019, 7.842, 18.966], [6.693, 0.89, 15.766], [3.898, 5.517, 15.977], [3.38, 9.348, 21.965], [9.83, 6.391, 18.908], [9.141, 8.997, 19.189], [0.415, 9.729, 19.664], [8.632, 2.352, 21.965], [0.896, 0.601, 23.727], [7.518, 7.601, 22.255], [4.726, 5.117, 18.534], [3.704, 7.599, 23.779], [10.103, 9.35, 23.364], [1.077, 5.96, 19.539], [8.631, 9.353, 21.978], [3.377, 5.85, 21.964], [3.23, 4.098, 17.524], [0.859, 2.35, 21.771], [0.429, 0.494, 15.318], [10.077, 3.5, 18.858], [0.851, 5.854, 21.775], [3.383, 2.348, 21.97], [6.145, 4.106, 23.727], [1.09, 2.38, 19.687], [3.705, 0.597, 23.783], [3.405, 9.215, 18.64], [9.031, 1.984, 17.02], [9.28, 8.982, 16.395], [10.251, 6.711, 13.315], [7.519, 0.602, 22.261], [1.939, 7.786, 19.912], [8.63, 5.852, 21.974], [6.144, 7.596, 23.723], [5.086, 6.843, 17.132], [7.516, 4.102, 22.255], [8.701, 7.609, 17.819], [4.851, 2.349, 23.36], [2.973, 1.112, 14.114], [6.105, 2.356, 21.777], [1.524, 9.831, 17.998], [0.895, 7.602, 23.737], [6.106, 9.345, 21.77], [2.267, 4.099, 22.254], [2.268, 0.598, 22.256], [7.45, 4.061, 19.957], [9.71, 7.671, 14.945], [1.758, 3.316, 15.895], [5.759, 0.443, 17.514], [6.052, 2.564, 15.589], [2.026, 5.591, 14.044], [2.19, 1.02, 16.423], [3.054, 3.608, 14.232], [1.439, 9.926, 13.369], [10.284, 4.15, 16.581], [8.214, 8.525, 14.23], [7.015, 6.382, 17.784], [8.751, 1.241, 13.889], [6.473, 2.104, 17.956], [0.97, 8.284, 14.969], [9.991, 9.884, 12.496], [8.7, 1.662, 11.309], [10.035, 1.038, 19.526], [6.664, 8.672, 9.981], [0.858, 5.582, 12.571], [9.562, 6.413, 16.25], [1.684, 6.514, 11.28]]}, "structure_after_r2SCAN": {"cell_angstrom": [10.5, 10.5, 29.0], "elements": "Si O O O O O O Si O Si O O Si O Si Si O O O O O O O Si O Si Si Si O Si O O Si O Si O O O Si Si O O O O O O Si Si O O O O O O Si Si O O O O O Si Si O O O O Si O Si O Si Hf O O Hf O O Hf Hf Hf O O Hf O O Hf O O O O O O Hf Hf O O Hf O O O O O O O O Hf O O Hf O O Hf Hf O O Hf O O O O O O Hf O Hf O O O Hf O O O Hf Hf Hf Hf O O O O O Hf Hf O Ti O Ti Ti O Sm Sm Sm Sm O O O O O O O O O Ti O O", "tags": "1110101010101110100110010101011000111110100101100001110011010011010000012111122211122211212122121112111211122212212212112221211112122121212122221111111111111111111111", "positions_angstrom": [[7.86, 7.838, 13.176], [4.359, 9.73, 9.824], [6.186, 8.588, 15.677], [4.388, 4.452, 6.096], [2.589, 8.934, 11.832], [7.135, 4.186, 6.029], [2.022, 3.986, 12.161], [8.097, 5.47, 6.405], [2.374, 5.902, 17.455], [2.338, 1.19, 5.84], [6.066, 1.25, 9.828], [5.652, 2.505, 7.473], [5.124, 8.315, 9.531], [7.52, 6.28, 10.087], [9.645, 1.099, 12.611], [0.326, 8.301, 8.465], [8.053, 6.34, 13.781], [5.387, 7.601, 8.074], [7.51, 8.94, 7.007], [8.499, 7.982, 11.718], [5.579, 10.482, 13.848], [2.685, 3.723, 7.808], [7.8, 0.941, 7.598], [0.95, 3.115, 11.312], [9.202, 10.196, 5.452], [8.57, 3.354, 11.262], [0.176, 9.542, 5.783], [5.465, 8.917, 14.269], [9.549, 5.746, 5.704], [4.531, 0.779, 10.189], [10.207, 4.713, 13.954], [5.148, 8.707, 5.812], [6.307, 1.23, 8.245], [0.181, 9.492, 7.397], [2.484, 7.844, 10.684], [5.49, 2.628, 13.508], [9.364, 8.183, 9.27], [3.896, 8.548, 14.412], [7.38, 5.025, 9.111], [5.132, 10.328, 6.068], [10.077, 4.007, 11.164], [1.743, 5.409, 5.868], [5.978, 4.854, 8.31], [6.252, 8.099, 13.112], [0.517, 6.892, 7.675], [3.537, 1.743, 9.385], [4.712, 1.195, 13.298], [0.481, 6.482, 6.101], [0.49, 7.967, 5.315], [2.345, 2.781, 5.383], [3.814, 0.568, 5.523], [3.996, 7.341, 10.204], [1.59, 8.464, 9.438], [0.631, 1.866, 12.324], [2.765, 4.144, 6.238], [6.256, 7.944, 6.743], [7.684, 3.682, 9.961], [7.929, 4.034, 12.589], [8.501, 5.274, 7.98], [4.292, 1.038, 11.764], [6.557, 0.323, 5.405], [7.849, 10.387, 6.336], [8.068, 7.82, 10.189], [7.955, 4.18, 15.196], [1.267, 0.123, 5.211], [1.232, 2.639, 9.771], [5.297, 0.058, 7.694], [2.272, 2.344, 8.554], [1.971, 1.234, 7.424], [5.749, 4.013, 6.919], [7.004, 6.656, 6.124], [8.596, 4.834, 13.84], [10.937, 2.867, 23.255], [2.826, 0.979, 20.055], [3.815, 8.248, 17.255], [6.995, 6.122, 19.569], [8.276, 1.148, 20.094], [4.539, 4.616, 23.682], [3.097, 8.115, 22.16], [5.688, 6.364, 23.248], [9.219, 0.702, 15.878], [8.097, 7.889, 19.977], [3.121, 2.858, 18.056], [10.935, 6.366, 23.264], [6.937, 6.365, 21.663], [6.979, 1.114, 23.629], [8.949, 2.744, 19.01], [2.819, 4.683, 20.013], [9.788, 8.118, 23.69], [4.536, 10.963, 17.094], [9.791, 1.123, 23.69], [5.687, 10.97, 19.3], [9.788, 4.615, 23.685], [5.686, 9.862, 23.254], [7.415, 9.879, 19.55], [1.687, 9.86, 21.678], [5.073, 3.425, 16.03], [2.872, 7.355, 15.657], [7.641, 10.516, 17.648], [1.73, 4.618, 23.628], [5.776, 8.469, 18.881], [7.0, 1.443, 15.767], [4.548, 6.042, 15.929], [4.215, 9.863, 21.866], [10.777, 6.994, 19.048], [9.71, 9.552, 19.077], [0.99, 10.235, 19.658], [9.466, 2.868, 21.866], [1.731, 1.116, 23.628], [8.352, 8.117, 22.157], [5.294, 5.618, 18.52], [4.539, 8.114, 23.681], [10.938, 9.866, 23.266], [2.057, 6.489, 19.441], [9.466, 9.869, 21.879], [4.211, 6.365, 21.865], [3.96, 4.558, 17.361], [1.694, 2.865, 21.673], [0.627, 0.754, 15.402], [10.808, 3.942, 18.706], [1.685, 6.369, 21.677], [4.218, 2.864, 21.872], [6.98, 4.621, 23.629], [1.84, 2.877, 19.578], [4.54, 1.113, 23.685], [4.054, 9.785, 18.705], [9.494, 2.357, 17.058], [9.605, 9.196, 16.486], [10.639, 7.302, 13.358], [8.353, 1.118, 22.162], [2.897, 8.247, 19.945], [9.464, 6.368, 21.876], [6.979, 8.111, 23.624], [5.677, 7.381, 17.109], [8.35, 4.618, 22.157], [9.373, 7.86, 18.012], [5.686, 2.865, 23.261], [3.298, 1.395, 14.097], [6.94, 2.871, 21.678], [2.054, 10.152, 18.018], [1.729, 8.117, 23.638], [6.94, 9.861, 21.672], [3.101, 4.614, 22.156], [3.102, 1.114, 22.158], [8.224, 4.626, 19.907], [10.082, 7.985, 15.068], [2.252, 3.641, 15.776], [6.246, 1.24, 17.615], [6.553, 2.968, 15.063], [2.354, 5.975, 14.132], [2.548, 1.32, 16.368], [3.414, 3.934, 13.962], [1.674, 10.088, 13.356], [10.704, 4.377, 16.408], [8.568, 8.791, 14.264], [7.615, 6.783, 17.738], [8.931, 1.468, 14.018], [7.039, 2.747, 18.206], [1.36, 8.572, 15.196], [10.157, 10.106, 12.54], [8.701, 1.755, 11.435], [10.764, 1.55, 19.54], [6.667, 8.642, 9.999], [1.037, 5.909, 12.814], [10.062, 6.639, 16.327], [1.699, 6.512, 11.227]]}, "notes_on_the_results": {"known_limit": "Where our DFT code holds a lanthanide's 4f shell in the core, it uses pslibrary's PAW files with an added f projector. That projector was set by agreement with VASP, so a repeat in VASP isn't wholly independent. "}, "run_times": ["melt and quench of 2 cells with the learned potential PET-MAD, 64 runs (166 atoms): 2,433 to 7,972 s each on 4 vCPUs (AMD EPYC, Intel Xeon).", "r²SCAN relaxation in our DFT code, 128 runs (166 atoms): 126 to 1,040 s each on 16 vCPUs (AMD EPYC, Intel Xeon).", "HSE06 single point in our DFT code, 4 runs (166 atoms): 474 to 921 s each on 16 vCPUs (AMD EPYC)."]}